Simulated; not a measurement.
{"formula": "BaO2", "space_group": "P2_1/c", "property": "relaxed structure and formation energy", "method": {"name": "r²SCAN", "program": "dft", "known_error": "On oxides and halides in our tests, it missed measured formation enthalpies by 0.07 eV per atom and volumes by 1% on average. Its competing phases and elements may have used any of our builds. Put on one zero, their energies agreed within 0.13 meV per atom in nine of ten, but about one magnetic run in fifty ended in another state."}, "notes": ["A learned potential took the relaxation's first steps, and DFT finished it. No distortion of lower symmetry was looked for, except any that an order of spins or orbitals brings, so the crystal may be unstable against one.", "The hull is built from a list of measured and predicted phases of these elements, in the same method. Most of those were relaxed by a learned potential and then loosely by DFT, which in a few left the potential's cell as it was.", "A label such as Ba1 counts that element's sites, in the structure's order.", "The formation energy is relative to bcc Ba and O₂ molecules.", "A real form can lie above another if it is made at high pressure or temperature. DFT can also misrank two forms, as r²SCAN puts rutile above anatase, and hcp Co above bcc.", "The gap in r²SCAN is typically 20 to 30% too narrow, by our tests."], "structure": {"cell": {"a": 7.856, "b": 7.667, "c": 8.133, "beta": 120.23}, "sites": [["Ba", "4e", 0.0042, 0.1425, 0.1869], ["Ba", "4e", 0.4595, 0.5062, 0.2303], ["O", "4e", 0.2255, 0.692, 0.6939], ["O", "4e", 0.2379, 0.2086, 0.0363], ["O", "4e", 0.2779, 0.1114, 0.9017], ["O", "4e", 0.2784, 0.611, 0.8789]], "relaxed_in": "r²SCAN", "before_relaxation": {"source": "a calculated one from the Materials Project", "space_group": "P2_1/c", "cell": {"a": 7.841, "b": 7.745, "c": 8.178, "beta": 119.56}, "sites": [["Ba", "4e", 0.0074, 0.1445, 0.188], ["Ba", "4e", 0.4579, 0.511, 0.23], ["O", "4e", 0.2222, 0.687, 0.691], ["O", "4e", 0.2443, 0.2167, 0.0395], ["O", "4e", 0.2759, 0.1102, 0.9041], ["O", "4e", 0.2772, 0.6096, 0.8779]]}}, "values": {"formation_energy_eV_per_atom": -2.014, "energy_above_hull_meV_per_atom": 73, "cohesive_energy_eV_per_atom": 4.59, "band_gap_eV": 3.17, "gap_is_direct": false, "least_direct_gap_eV": 3.2, "density_g_per_cm3": 5.31, "volume_Å3_per_atom": 17.64, "magnetic_order": "none", "dimensions_of_bonding": 3, "is_polar": false, "nearest_neighbours_Å": {"O–O": 1.48, "Ba–O": 2.6}, "neighbours": {"Ba1": "9 O at 2.71 to 3.08 Å [1 more O at 3.27 Å]", "Ba2": "8 O at 2.60 to 2.88 Å", "O1": "1 O at 1.48 Å and 5 Ba at 2.70 to 3.08 Å", "O2": "1 O at 1.48 Å and 4 Ba at 2.67 to 2.82 Å", "O3": "1 O at 1.48 Å and 4 Ba at 2.61 to 2.77 Å", "O4": "1 O at 1.48 Å and 4 Ba at 2.60 to 2.77 Å"}, "shortest_distances_of_other_pairs_Å": {"Ba–Ba": 3.72}, "lowest_mixture_of_other_formulas": [{"formula": "Ba(O2)2", "space_group": "P2_1/c", "share_of_atoms": 0.556, "formation_energy_eV_per_atom": -1.176, "structure_is_from": "the Materials Project"}, {"formula": "BaO", "space_group": "Fm-3m", "share_of_atoms": 0.444, "formation_energy_eV_per_atom": -2.759, "structure_is_from": "the Materials Project"}], "energy_above_that_mixture_meV_per_atom": -134}, "measured": ["Measured on BaO2 (tetragonal, I4/mmm): density 5.43 g/cm³.", "Measured on BaO2 (I4/mmm): formation enthalpy -634.3 kJ/mol (single crystal, 298 K).", "Measured on BaO2 (I4/mmm): formation enthalpy -634.3 kJ/mol, or -2.191 eV/atom (single crystal, 298 K).", "Measured on BaO2 (I4/mmm): formation enthalpy -629.7 kJ/mol (298 K).", "Measured on BaO2 (I4/mmm): volume 16.33 Å³/atom (diffraction).", "Measured on BaO2 (I4/mmm): volume 16.52 Å³/atom (diffraction)."], "notes_on_the_results": {"notes": ["Through its 9 O, Ba1 shares faces with 3 Ba, edges with 10 Ba, and a corner with 1 Ba. Through its 8 O, Ba2 shares a face with 1 Ba, edges with 11 Ba, and a corner with 1 Ba.", "The crystal lies 73 meV per atom above another structure of this formula, a measured one (COD 9013413) in space group I4/mmm. That structure has a formation energy of −2.087 eV per atom and 16.6 Å³ per atom, and is listed with 3 atoms in its primitive cell. On its own mesh of k-points, that structure's gap is 2.7 eV in r²SCAN.", "The relaxed crystal is itself among the listed phases, one from the Materials Project, and the Materials Project or the COD lists a sample in its space group.", "No moments survive from a start with parallel spins.", "The band gap is indirect, from Γ to the zone-boundary point k = (0.5, 0, 0). The least direct gap lies at Γ. Here k is in the reciprocal axes of the conventional cell."]}, "run_times": {"relaxation_and_ground_state": ["The learned potential PET-MAD, first guess at the structure, which DFT may not use (24 atoms): 11 s on 4 vCPUs (AMD EPYC).", "r²SCAN single point (24 atoms, 3×3×3 k-mesh, spin-polarised): 9 s on 16 vCPUs (AMD EPYC).", "r²SCAN relaxation, 2 runs (24 atoms): 13 s (90 k-points, 2 steps) and 16 s (3×3×3 k-mesh, 9 steps) on 16 vCPUs (AMD EPYC).", "r²SCAN single point with band energies, 2 runs (24 atoms, 3×3×3 k-mesh): 8 s (bands at 22 k-points) and 19 s (bands at 74 k-points) on 16 vCPUs (AMD EPYC).", "Together these used 18 vCPU-minutes."]}}